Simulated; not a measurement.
{"formula": "Ca2Ir3PtSn4", "space_group": "P-4m2", "property": "orbital make-up of the electronic states", "method": {"name": "r²SCAN, with Löwdin's projections of the states", "program": "our DFT code", "known_error": "In our tests on 61 crystals, our DFT code and VASP agreed within 0.05 eV on a centre and 1 point on a share nine times in ten, but another choice of orbitals often changes a share by 10 to 60% of itself, and typically moves a centre by 0.1 eV, or by 0.3 for an early metal's d and 0.7 for a metal's p."}, "notes": ["Our DFT code projects the states on free atoms' orbitals, made orthogonal by Löwdin's method, and our own script averages over energy, so counts and shares are approximate.", "A shell's centre is the mean energy of the middle 80% of its filled states, over all its element's atoms, and its marks are the means around their 10% and 90% points. Its count includes its share of the bonds, so a formally empty shell has one too.", "Energies are from the Fermi level, and states are counted down to −12 eV, or −17 for Sn 5s and Sn 5p. A shell may have gaps between its marks, so its centre is a mean and needn't be a level. Weight in a distant band can pull a mark far out, and the centre too.", "Densities of states are of both spins, and are converged to about 5%, except beside narrow peaks and in dips. Those at the Fermi level are averaged over about 0.1 eV, so beside a steep edge they take in its tail.", "The rest of the states lies in shells that aren't named, such as most elements' outer s, or in no orbital, as between the atoms. Most metals' empty p shells aren't projected on, so their neighbours' counts and shares take in part of that weight.", "The empty d shell of Ca is projected on for the shares, and not for the counts.", "The d shell of Ca is wide enough to take in part of the neighbours' states, so its weight at the Fermi level can be too high.", "These states are calculated without spin–orbit coupling, which would split Ir 5d, Pt 5d and Sn 5p."], "structure": {"cell": {"a": 4.38, "c": 11.207}, "sites": [["Ca", "2g", 0, 0.5, 0.2494], ["Ir", "1a", 0, 0, 0], ["Ir", "2g", 0, 0.5, 0.6342], ["Pt", "1b", 0.5, 0.5, 0], ["Sn", "1c", 0.5, 0.5, 0.5], ["Sn", "1d", 0, 0, 0.5], ["Sn", "2g", 0, 0.5, 0.8657]], "relaxed_in": "r²SCAN", "starting_structure": "a calculated one from the Alexandria database"}, "values": {"filled_shells": {"Ir 5d": {"electrons_per_atom": 8.3, "centre_eV": -2.61, "lower_mark_eV": -4.6, "upper_mark_eV": -1.2}, "Pt 5d": {"electrons_per_atom": 9.1, "centre_eV": -3.71, "lower_mark_eV": -5.2, "upper_mark_eV": -2.1}, "Sn 5s": {"electrons_per_atom": 1.4, "centre_eV": -8.12, "lower_mark_eV": -10.2, "upper_mark_eV": -2.9}, "Sn 5p": {"electrons_per_atom": 2.9, "centre_eV": -3.69, "lower_mark_eV": -6.6, "upper_mark_eV": -0.8}}, "states_at_the_fermi_level_per_eV_per_atom": 0.55, "mean_states_per_eV_per_atom_in_ranges_from_the_fermi_level": {"−1.5 to 0 eV": 0.44, "−0.3 to 0 eV": 0.49, "0 to 0.3 eV": 0.48, "0 to 1.5 eV": 0.47}, "shares_at_the_fermi_level_percent": {"Ir 5d": 35, "Sn 5p": 34, "Ca 3d": 15, "Pt 5d": 5, "Sn 5s": 3, "the rest": 9}, "states_at_the_fermi_level_per_eV_per_atom_of_its_element": {"Ca 3d": 0.4, "Ir 5d": 0.63, "Pt 5d": 0.25, "Sn 5s": 0.042, "Sn 5p": 0.46}}, "ground_state": {"method": "r²SCAN", "program": "our DFT code", "energy_above_hull_meV_per_atom": 75, "magnetic_order": "none"}, "notes_on_the_results": {"notes": ["Within 1.5 eV of the Fermi level the density of states, per eV and atom and averaged over about 0.1 eV, is highest (0.57) at +0.40 eV. Within 1.5 eV of the Fermi level it is lowest (0.37) at the upper end of that range."]}, "run_times": {"this_property": ["Our DFT code, r²SCAN single point with density of states, 2 runs (10 atoms, 256 k-points, 1,350-point k-mesh for the density of states): 25 to 37 s each on 16 vCPUs (AMD EPYC).", "Of these, the runs added for the analysis of the shells (methods run: r²SCAN) used 6.7 vCPU-minutes.", "Of these, the runs added for the analysis of the Fermi level (methods run: r²SCAN) used 9.9 vCPU-minutes.", "A calculation may also rest on runs that weren't added for it."]}}